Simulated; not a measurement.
{"formula": "ZrNi4In", "space_group": "F-43m", "property": "surface energy and work function", "of": {"face": "(1 1 1)", "terminations": ["half a plane of In, with Ni at 0.49 Å beneath it as cut", "half a plane of In, with 3 Ni at 1.48 Å beneath it as cut"]}, "method": {"name": "r²SCAN on a slab", "program": "dft", "known_error": "In our r²SCAN tests on four faces of Fe and Ni, work functions were 0.25 to 1.0 eV too low, and Fe's mean surface energy matched measurement; other magnets' are untested."}, "notes": ["Those differ slightly, which adds to the error of any difference between the runs, and can by itself fail a check.", "The slab was started in the crystal's magnetic order, and no other was tried at the face.", "The surface stress is rough: in our test on one face of a metal, it went from 0.8 to 1.9 N/m with the mesh and the thickness.", "The cut leaves half of one plane on each side, and a face that ends in a whole plane can have very different values.", "The cut breaks 29.4 Ni–In (2.84 Å), 14.7 Ni–Ni (2.42 Å), 14.7 Zr–Ni (2.85 Å) and 9.8 Zr–In (2.97 Å) bonds per nm², for the two new faces together.", "The slab's two sides differ, so its energy and stress are their means, and any pair of numbers is in the order of the terminations.", "The slab is bare and stoichiometric. A learned potential (PET-OMat) chose its cut and starting positions, from which r²SCAN relaxed it, with its middle held. A reconstruction may have been missed, and no other thickness was tried."], "caution": "The crystal's structure or ground state is in some doubt; see the notes after the results.", "structure": {"cell": {"a": 6.861}, "sites": [["Zr", "4a", 0, 0, 0], ["Ni", "16e", 0.6248, 0.6248, 0.6248], ["In", "4c", 0.25, 0.25, 0.25]], "relaxed_in": "r²SCAN", "starting_structure": "a calculated one from the Materials Project", "slab": {"atoms": 36, "thickness_A": 11.9, "surface_cell": {"a": 4.85, "b": 8.4, "gamma": 90.0}}}, "values": {"mean_surface_energy_J_per_m2": 1.99, "work_function_eV": [4.31, 4.28], "mean_tensile_surface_stress_averaged_over_directions_N_per_m": 2.5, "outer_atoms_move_out_from_slab_middle_A": [{"In": 0.07}, {"In": -0.1}]}, "ground_state": {"method": "r²SCAN", "program": "dft", "energy_above_hull_meV_per_atom": 0, "magnetic_order": "ferromagnetic", "kind_of_order_is_decided_in_this_method": false}, "notes_on_the_results": {"notes": ["Another cut of this face gives 1.83 J/m², as the mean of its two sides.", "The remaining notes are on the crystal's structure and ground state.", "The magnetic order is undecided, since the lowest states are too close to rank with confidence. DFT often gives a metal weak moments that the real one lacks, so this one's may not be real."]}, "run_times": {"this_property": ["The learned potential PET-OMat, first guess at the structure, which DFT may not use (6 atoms): 10 s on 4 vCPUs (AMD EPYC).", "The learned potential PET-OMat, screening and relaxations of candidate slabs, 3 runs (at most 96 atoms): from 49 s (1 face) to 2.6 min (7 faces) on 16 vCPUs (AMD EPYC), summing to 4.3 min.", "r²SCAN relaxation in a fixed cell, 5 runs (spin-polarised, cell with vacuum): from 36 s (18 atoms, 64 k-points, 4 steps) to 3.0 min (30 atoms, 48 k-points, 5 steps) on 16 vCPUs (AMD EPYC), summing to 11 min.", "r²SCAN single point, 11 runs (spin-polarised): from 36 s (18 atoms, 144 k-points, cell with vacuum) to 6.8 min (12 atoms, 1,428 k-points) on 16 vCPUs (AMD EPYC), summing to 36 min.", "r²SCAN single point, 2 runs (6 atoms, 2,448 k-points, spin-polarised): 23 to 26 min each on 4 vCPUs (AMD EPYC).", "Together these used 17 vCPU-hours.", "These runs were for 5 cuts of its faces together."]}}